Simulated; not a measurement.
{"formula": "Mn2RhAu", "space_group": "Pmmm", "property": "plasma frequency and Fermi velocity", "method": {"name": "r²SCAN", "program": "The DFT code and BoltzTraP2 26.3.1", "known_error": "In our tests on 28 metals, its plasma frequencies missed the measured ones by 13% in the median and were mostly too high, most of all in the magnets Fe and FeSn, at 1.7 and 2.6 times the measured."}, "notes": ["BoltzTraP2 interpolated the bands from 287 irreducible k-points. The sums over the Fermi surface are at 300 K, without spin–orbit coupling. The plasma frequency is Drude's, unscreened. All electrons are taken to have one mean free path λ, which isn't calculated. Correlations that make electrons heavier are left out.", "These are the figures of the magnetic order that is given, and can change much with that order.", "The remaining notes are on the crystal's structure and ground state.", "r²SCAN can give a metal moments that are too large, or that the real one lacks, and can choose the wrong order.", "r²SCAN's large moments on Mn made several metals' volumes over 5% too large in our tests."], "structure": {"cell": {"a": 2.895, "b": 3.619, "c": 5.702}, "sites": [["Mn", "2q", 0, 0, 0.2327], ["Rh", "1f", 0.5, 0.5, 0], ["Au", "1h", 0.5, 0.5, 0.5]], "relaxed_in": "r²SCAN", "starting_structure": "a calculated one from the Alexandria database"}, "values": {"plasma_frequency_eV": 2.77, "rms_fermi_velocity_1e5_m_per_s": 5.99, "resistivity_times_mean_free_path_1e-16_ohm_m2": 40.8, "lowest_plasma_frequency_eV": 2.76, "highest_plasma_frequency_eV": 2.79, "resistivity_times_mean_free_path_along_best_axis_1e-16_ohm_m2": 40.1, "resistivity_times_mean_free_path_along_worst_axis_1e-16_ohm_m2": 41.3}, "ground_state": {"method": "r²SCAN", "program": "dft", "energy_above_hull_meV_per_atom": 0, "magnetic_order": "antiferromagnetic"}, "notes_on_the_results": {"notes": ["The plasma frequency is 2.79 eV along c, 2.76 along a and 2.76 along b, with a root mean square of 2.77. On their own k-mesh, these sums have 0.12 states per eV and atom at the Fermi level.", "The resistivity times λ is 40.1 × 10⁻¹⁶ Ω m² along a, 41.1 along c and 41.3 along b, with a harmonic mean of 40.8.", "The remaining notes are on the crystal's structure and ground state.", "The crystal's relaxation began in space group P4/mmm with 4 atoms in the primitive cell, and didn't keep that symmetry."]}, "run_times": {"this_property": ["r²SCAN single point with band energies, 3 runs (8 atoms, 720 k-points, spin-polarised): from 14 s (bands at 120 k-points) to 18 s (bands at 320 k-points) on 16 vCPUs (AMD EPYC), summing to 47 s.", "BoltzTraP2, band interpolation and Boltzmann transport, 2 runs (8 atoms, 10 bands): 8 s (120 irreducible k-points) and 9 s (287 irreducible k-points) on 4 vCPUs (AMD EPYC).", "Together these used 14 vCPU-minutes."]}}